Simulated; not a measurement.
{"series": "surface segregation, as the crystal changes (dopant: In; face: (001)-2×1; cover: none)", "what_changes": "the crystal", "about": "These values are gathered from the members' own records, and the series may have further members that aren't given here. A pair of members is compared in the methods that have both. The methods disagree on it if two put it in opposite orders, each by more than any stated margin, and it's otherwise too close to tell if one is within that margin. Signs are counted likewise. A percentage is null where the mean size is within the margin. Agreement between methods doesn't show that they're right.", "quantities": [{"quantity": "the segregation energy from a deep layer to the lowest site in the outermost layer of the atoms that it replaces, with any cover left in place, in eV", "methods_and_checks": ["Plane-wave PAW DFT on slabs in the DFT code, with no zero-point terms. The structures were relaxed with r²SCAN+rVV10, and any other method is a single point on those. This sort of step missed our check against measurements. Against 6 measured segregation enthalpies on Si(001) and Ge(001), r²SCAN+rVV10 was off by 0.29 eV on average (53% of their mean size), and too low in 4. On the same structures the error was 0.30 eV (53%) in HSE06-D3(BJ), 0.26 eV (47%) in rev-vdW-DF2, 0.28 eV (51%) in RPBE. Of 9 differences over 0.3 eV between those cases, r²SCAN+rVV10 had the right sign in 8, and was off by 0.39 eV (72%) on average. The references are all one laboratory's, from growth that may not have reached equilibrium, and no compound was checked. RPBE has no dispersion term, so can put a state that dispersion binds, as it does a large adsorbed molecule, far too high. The methods' agreement is therefore also counted without it. "], "members": [{"member": "Ge, in a cell of four dimers", "note": "Its own record lists a doubt.", "r²SCAN+rVV10": -0.95, "HSE06-D3(BJ)": -0.97, "rev-vdW-DF2": -0.88, "RPBE": -0.96}, {"member": "Si", "note": "Its own record lists a doubt.", "r²SCAN+rVV10": -1.74, "HSE06-D3(BJ)": -1.8, "rev-vdW-DF2": -1.55, "RPBE": -1.61}], "agreement": {"margin": 0.03, "all methods but RPBE": {"on_each_member's_sign": {"agree": 2, "disagree": 0}, "on_each_pair's_order": {"agree": 1, "disagree": 0}}, "all methods": {"on_each_member's_sign": {"agree": 2, "disagree": 0}, "on_each_pair's_order": {"agree": 1, "disagree": 0}}, "HSE06-D3(BJ) against r²SCAN+rVV10": {"on_each_member's_sign": {"agree": 2, "disagree": 0}, "on_each_pair's_order": {"agree": 1, "disagree": 0}, "mean_difference": -0.04, "mean_absolute_difference_as_percent_of_the_mean_size": 3.0, "mean_absolute_difference_in_changes_between_members_as_percent_of_their_mean_size": 5.1}, "rev-vdW-DF2 against r²SCAN+rVV10": {"on_each_member's_sign": {"agree": 2, "disagree": 0}, "on_each_pair's_order": {"agree": 1, "disagree": 0}, "mean_difference": 0.13, "mean_absolute_difference_as_percent_of_the_mean_size": 9.7, "mean_absolute_difference_in_changes_between_members_as_percent_of_their_mean_size": 15.2}, "RPBE against r²SCAN+rVV10": {"on_each_member's_sign": {"agree": 2, "disagree": 0}, "on_each_pair's_order": {"agree": 1, "disagree": 0}, "mean_difference": 0.06, "mean_absolute_difference_as_percent_of_the_mean_size": 5.2, "mean_absolute_difference_in_changes_between_members_as_percent_of_their_mean_size": 17.7}}}, {"quantity": "the segregation energy from a deep layer to the lowest site in the second outermost layer of the atoms that it replaces, with any cover left in place, in eV", "methods_and_checks": ["Plane-wave PAW DFT on slabs in the DFT code, with no zero-point terms. The structures were relaxed with r²SCAN+rVV10, and any other method is a single point on those. This sort of step missed our check against measurements. Against 6 measured segregation enthalpies on Si(001) and Ge(001), r²SCAN+rVV10 was off by 0.29 eV on average (53% of their mean size), and too low in 4. On the same structures the error was 0.30 eV (53%) in HSE06-D3(BJ), 0.26 eV (47%) in rev-vdW-DF2, 0.28 eV (51%) in RPBE. Of 9 differences over 0.3 eV between those cases, r²SCAN+rVV10 had the right sign in 8, and was off by 0.39 eV (72%) on average. The references are all one laboratory's, from growth that may not have reached equilibrium, and no compound was checked. RPBE has no dispersion term, so can put a state that dispersion binds, as it does a large adsorbed molecule, far too high. The methods' agreement is therefore also counted without it. "], "members": [{"member": "Ge, in a cell of four dimers", "note": "Its own record lists a doubt.", "r²SCAN+rVV10": -0.33, "HSE06-D3(BJ)": -0.33, "rev-vdW-DF2": -0.32, "RPBE": -0.34}, {"member": "Si", "note": "Its own record lists a doubt.", "r²SCAN+rVV10": -1.02, "HSE06-D3(BJ)": -1.05, "rev-vdW-DF2": -0.9, "RPBE": -0.94}], "agreement": {"margin": 0.03, "all methods but RPBE": {"on_each_member's_sign": {"agree": 2, "disagree": 0}, "on_each_pair's_order": {"agree": 1, "disagree": 0}}, "all methods": {"on_each_member's_sign": {"agree": 2, "disagree": 0}, "on_each_pair's_order": {"agree": 1, "disagree": 0}}, "HSE06-D3(BJ) against r²SCAN+rVV10": {"on_each_member's_sign": {"agree": 2, "disagree": 0}, "on_each_pair's_order": {"agree": 1, "disagree": 0}, "mean_difference": -0.015, "mean_absolute_difference_as_percent_of_the_mean_size": 2.2, "mean_absolute_difference_in_changes_between_members_as_percent_of_their_mean_size": 4.3}, "rev-vdW-DF2 against r²SCAN+rVV10": {"on_each_member's_sign": {"agree": 2, "disagree": 0}, "on_each_pair's_order": {"agree": 1, "disagree": 0}, "mean_difference": 0.065, "mean_absolute_difference_as_percent_of_the_mean_size": 9.6, "mean_absolute_difference_in_changes_between_members_as_percent_of_their_mean_size": 15.9}, "RPBE against r²SCAN+rVV10": {"on_each_member's_sign": {"agree": 2, "disagree": 0}, "on_each_pair's_order": {"agree": 1, "disagree": 0}, "mean_difference": 0.035, "mean_absolute_difference_as_percent_of_the_mean_size": 6.7, "mean_absolute_difference_in_changes_between_members_as_percent_of_their_mean_size": 13.0}}}]}